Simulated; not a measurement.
{"material": "amorphous Pr₀.₇Ta₀.₃O₁.₈ on GaN", "family": "amorphous insulators on GaN and silicon carbide", "design": {"channel": "GaN", "host": "Pr", "guest": "Ta", "share": 0.3, "nitrogen": 0}, "what": "one cell of amorphous Pr₀.₇Ta₀.₃O₁.₈", "formula": "Pr24Ta10O61", "method": "Quenched from the melt with the learned potential PET-MAD, which also gave the vibrations, and relaxed with its cell in r²SCAN (our DFT code). The gap with vibrations is from one snapshot, so its difference from the gap at rest is noisy. A gap is at Γ. It passes over one filled level for every 20 anions, and up to as many empty ones that are spread over fewer than ten atoms. The optical permittivity is from r²SCAN in VASP.", "check_against_measurements": {"summary": "Barriers for holes were compared with 18 photoemission values from three groups, mostly of simple oxides on GaN. A change of insulator within one group's values was 0.63 eV off, against 1.03 eV for predicting no change, but among the metal oxides alone it was hardly better than predicting no change. Barriers for electrons failed the same check (1.6 eV off, no better than no change), and oxynitrides, the interface's own dipole and the other properties are unchecked.", "properties": {"barrier for holes": {"bar": "missed, with an error in a change of 0.63 eV, where 0.5 was allowed and predicting no change gives 1.03", "least_change_taken_as_resolved": "0.65 eV"}}, "failed": {"barrier for electrons": "an error in a change of 1.63 eV, against a bar of 0.50 and 1.60 for predicting no change"}}, "known_limit": "Against 12 measured cases on GaN and SiC, ten of this method's conduction edges were within about 0.8 eV, as often high as low. MgO's was about 3 eV too low, and that of an oxide of Al and Ti 1.5 eV too high. So a change in the barrier for electrons between insulators was no better than predicting none. Where our DFT code holds a lanthanide's 4f shell in the core, it uses pslibrary's PAW files with an added f projector. That projector was set by agreement with VASP, so a repeat in VASP isn't wholly independent.", "caveats": ["The learned potential treated Pr as La. DFT has Pr with its 4f shell in the core, so the edges leave out any 4f levels.", "By our own rule, a cell is partly crystallised if its cations' strongest Bragg peak is over half a perfect crystal's. Glassy ones have 0.15 to 0.4 of it, and some lie between.", "The hybrid's gaps of these glasses can miss those of real films by about 2 eV either way. Silica's is 9.9 eV against a measured 8.9 (Afanas'ev and Stesmans, 2000), and MgO's barriers on GaN are 2.3 eV for holes and 0.1 for electrons, against a measured 1.2 and 2.8 (Supardan and colleagues, 2019)."], "quench_ps": 13.8, "partly_crystallised": false, "density_g_cm3": 6.941, "optical_permittivity_zz": 4.135, "gap_ev": {"r2scan": 3.951, "hse06": 4.982, "dielectric_dependent_pbe0": 5.67, "dielectric_dependent_pbe0_with_vibrations": 5.546}, "cations": {"Pr": {"anions_around": 7.042, "median_bond_angstrom": 2.483}, "Ta": {"anions_around": 5.7, "median_bond_angstrom": 1.982}}, "largest_force_left_ev_angstrom": 0.051, "structure_from_learned_potential": {"lattice_angstrom": [[11.511, 0.0, 0.0], [0.0, 11.511, 0.0], [0.0, 0.0, 11.511]], "sites_fractional": [["O", 0.4317, 0.6588, 0.8402], ["Pr", 0.7173, 0.7928, 0.6485], ["O", 0.3984, 0.8712, 0.9649], ["O", 0.5839, 0.6197, 0.5912], ["Ta", 0.3059, 0.4925, 0.0874], ["O", 0.9349, 0.867, 0.5492], ["O", 0.7787, 0.9135, 0.3852], ["O", 0.8667, 0.0505, 0.9411], ["Pr", 0.9068, 0.7117, 0.4097], ["O", 0.0814, 0.1909, 0.9765], ["Pr", 0.581, 0.5407, 0.2226], ["Pr", 0.1542, 0.2397, 0.3903], ["Pr", 0.2025, 0.5616, 0.4151], ["O", 0.8679, 0.2865, 0.0063], ["O", 0.8132, 0.6057, 0.5859], ["Pr", 0.0585, 0.3956, 0.9466], ["O", 0.7166, 0.6186, 0.3648], ["Pr", 0.1009, 0.7201, 0.1304], ["Ta", 0.3012, 0.7615, 0.8981], ["O", 0.2665, 0.7768, 0.7394], ["O", 0.2835, 0.6274, 0.2107], ["O", 0.2513, 0.855, 0.2001], ["O", 0.6914, 0.5777, 0.0284], ["O", 0.1433, 0.4592, 0.1303], ["Pr", 0.8471, 0.9099, 0.1715], ["O", 0.2004, 0.7962, 0.4967], ["Ta", 0.6919, 0.5176, 0.4999], ["Ta", 0.7582, 0.4217, 0.0049], ["Pr", 0.403, 0.747, 0.5693], ["O", 0.0413, 0.6191, 0.5427], ["O", 0.5554, 0.8856, 0.5852], ["O", 0.8183, 0.4117, 0.4469], ["O", 0.3873, 0.1734, 0.3825], ["Pr", 0.694, 0.2025, 0.6858], ["Pr", 0.9503, 0.4443, 0.2454], ["O", 0.0118, 0.841, 0.2918], ["Pr", 0.4267, 0.2429, 0.8728], ["O", 0.0089, 0.2499, 0.2151], ["O", 0.4143, 0.654, 0.3849], ["Pr", 0.6473, 0.1089, 0.033], ["O", 0.9203, 0.5072, 0.0441], ["O", 0.9014, 0.8405, 0.7878], ["O", 0.2851, 0.3816, 0.412], ["O", 0.9147, 0.7624, 0.0649], ["Ta", 0.9587, 0.1601, 0.0883], ["Pr", 0.5303, 0.0357, 0.453], ["O", 0.2603, 0.134, 0.829], ["O", 0.6181, 0.3482, 0.9605], ["O", 0.9833, 0.076, 0.4208], ["O", 0.5656, 0.1648, 0.2432], ["O", 0.2484, 0.1343, 0.2106], ["Ta", 0.3827, 0.7652, 0.2682], ["O", 0.0461, 0.5747, 0.7915], ["Pr", 0.2635, 0.5119, 0.7699], ["Pr", 0.7289, 0.2595, 0.325], ["O", 0.2402, 0.6201, 0.974], ["O", 0.3131, 0.5563, 0.5905], ["O", 0.1749, 0.1477, 0.5831], ["O", 0.7963, 0.4648, 0.8459], ["O", 0.0794, 0.9953, 0.7752], ["O", 0.9527, 0.1681, 0.7313], ["O", 0.028, 0.0146, 0.1214], ["O", 0.0305, 0.6106, 0.2926], ["Pr", 0.5925, 0.5215, 0.7873], ["Pr", 0.1617, 0.9381, 0.3691], ["O", 0.128, 0.3342, 0.7445], ["Pr", 0.0786, 0.7719, 0.6699], ["Pr", 0.4373, 0.3551, 0.5309], ["Pr", 0.8767, 0.6593, 0.9019], ["O", 0.454, 0.5587, 0.0643], ["Pr", 0.9615, 0.4552, 0.6121], ["O", 0.7408, 0.403, 0.1813], ["O", 0.0533, 0.4003, 0.4355], ["O", 0.1652, 0.8379, 0.9566], ["Ta", 0.8589, 0.006, 0.4906], ["O", 0.6744, 0.9181, 0.0574], ["O", 0.4314, 0.3946, 0.7426], ["Ta", 0.9168, 0.0064, 0.7954], ["O", 0.4231, 0.1389, 0.0604], ["O", 0.6585, 0.4013, 0.6266], ["O", 0.8013, 0.0103, 0.6657], ["O", 0.3873, 0.3649, 0.1826], ["O", 0.7385, 0.1269, 0.483], ["O", 0.2865, 0.3946, 0.9533], ["Pr", 0.2227, 0.0273, 0.0255], ["O", 0.8094, 0.1202, 0.1696], ["O", 0.5234, 0.1792, 0.5916], ["Pr", 0.5767, 0.7595, 0.9889], ["O", 0.5865, 0.4189, 0.3962], ["O", 0.5223, 0.7545, 0.1921], ["Ta", 0.3999, 0.2038, 0.2168], ["O", 0.6865, 0.7101, 0.8195], ["O", 0.3939, 0.8879, 0.3808], ["Ta", 0.129, 0.1668, 0.7334], ["O", 0.5973, 0.1354, 0.8417]]}, "structure_after_r2scan": {"lattice_angstrom": [[11.407, 0.147, 0.096], [0.147, 11.589, -0.491], [0.096, -0.491, 11.184]], "sites_fractional": [["O", 0.4298, 0.6598, 0.832], ["Pr", 0.7071, 0.79, 0.6657], ["O", 0.3992, 0.8777, 0.9802], ["O", 0.5835, 0.618, 0.5941], ["Ta", 0.3061, 0.5021, 0.0848], ["O", 0.9645, 0.8996, 0.5608], ["O", 0.7751, 0.9136, 0.4135], ["O", 0.866, 0.0508, 0.9293], ["Pr", 0.9069, 0.7249, 0.4186], ["O", 0.0938, 0.1752, 0.9846], ["Pr", 0.5766, 0.5315, 0.2153], ["Pr", 0.1219, 0.2284, 0.3659], ["Pr", 0.2022, 0.5517, 0.3993], ["O", 0.8759, 0.2759, 0.9776], ["O", 0.8129, 0.6116, 0.5905], ["Pr", 0.0698, 0.3713, 0.9541], ["O", 0.7371, 0.604, 0.3572], ["Pr", 0.0983, 0.7357, 0.1414], ["Ta", 0.3001, 0.7679, 0.9066], ["O", 0.2654, 0.7741, 0.7431], ["O", 0.2751, 0.6373, 0.2159], ["O", 0.2552, 0.8633, 0.219], ["O", 0.6898, 0.5686, 0.0185], ["O", 0.1494, 0.4574, 0.1371], ["Pr", 0.8437, 0.9228, 0.1934], ["O", 0.2078, 0.7708, 0.4881], ["Ta", 0.698, 0.5168, 0.4958], ["Ta", 0.7702, 0.4157, 0.9903], ["Pr", 0.4046, 0.7318, 0.5801], ["O", 0.0382, 0.6215, 0.5345], ["O", 0.537, 0.8761, 0.6225], ["O", 0.8218, 0.4011, 0.4388], ["O", 0.4901, 0.1806, 0.3738], ["Pr", 0.7046, 0.2202, 0.717], ["Pr", 0.9316, 0.455, 0.251], ["O", 0.0088, 0.8515, 0.3039], ["Pr", 0.4261, 0.2369, 0.8505], ["O", 0.9918, 0.2611, 0.2031], ["O", 0.4189, 0.6416, 0.3824], ["Pr", 0.6234, 0.097, 0.0379], ["O", 0.9223, 0.4986, 0.0377], ["O", 0.9012, 0.828, 0.7831], ["O", 0.3091, 0.3307, 0.3669], ["O", 0.9076, 0.7641, 0.0762], ["Ta", 0.9489, 0.1516, 0.075], ["Pr", 0.5387, 0.0286, 0.5052], ["O", 0.2619, 0.14, 0.781], ["O", 0.6366, 0.3488, 0.9068], ["O", 0.9643, 0.0882, 0.4053], ["O", 0.5665, 0.2464, 0.1836], ["O", 0.2709, 0.1271, 0.2483], ["Ta", 0.3827, 0.7665, 0.2885], ["O", 0.0529, 0.5843, 0.7799], ["Pr", 0.2671, 0.519, 0.7727], ["Pr", 0.7075, 0.2533, 0.3274], ["O", 0.2369, 0.6318, 0.975], ["O", 0.3099, 0.5277, 0.5754], ["O", 0.1707, 0.1213, 0.5427], ["O", 0.82, 0.4573, 0.8235], ["O", 0.0767, 0.9989, 0.7627], ["O", 0.9316, 0.131, 0.6709], ["O", 0.0213, 0.018, 0.1282], ["O", 0.0259, 0.6198, 0.2897], ["Pr", 0.5957, 0.5208, 0.7938], ["Pr", 0.1603, 0.9354, 0.4055], ["O", 0.0926, 0.3138, 0.7316], ["Pr", 0.0815, 0.7649, 0.6734], ["Pr", 0.4485, 0.3542, 0.5335], ["Pr", 0.8786, 0.6535, 0.9038], ["O", 0.4518, 0.5764, 0.0564], ["Pr", 0.9637, 0.4643, 0.6177], ["O", 0.7433, 0.398, 0.1639], ["O", 0.0634, 0.406, 0.4286], ["O", 0.1622, 0.849, 0.9644], ["Ta", 0.861, 0.0262, 0.5089], ["O", 0.6676, 0.915, 0.0839], ["O", 0.433, 0.4022, 0.7444], ["Ta", 0.9091, 0.9904, 0.777], ["O", 0.4004, 0.1581, 0.061], ["O", 0.6597, 0.3998, 0.6176], ["O", 0.7692, 0.9942, 0.6772], ["O", 0.3946, 0.3978, 0.1749], ["O", 0.7288, 0.1374, 0.5021], ["O", 0.282, 0.3997, 0.9395], ["Pr", 0.2341, 0.0285, 0.0591], ["O", 0.7975, 0.1248, 0.1641], ["O", 0.5085, 0.1882, 0.6368], ["Pr", 0.5724, 0.7567, 0.0071], ["O", 0.5835, 0.428, 0.393], ["O", 0.5262, 0.753, 0.2123], ["Ta", 0.4031, 0.2368, 0.2369], ["O", 0.6894, 0.7096, 0.8364], ["O", 0.3981, 0.8872, 0.414], ["Ta", 0.1234, 0.1498, 0.7019], ["O", 0.5975, 0.1226, 0.8466]]}, "run_times": ["r²SCAN and HSE06 on the channel's crystal in our DFT code (4 atoms): 11 s on 16 vCPUs (Intel Xeon).", "melt, quench and vibrations of the glass with PET-MAD, 6 runs (95 atoms): 2,023 to 2,176 s each on 4 vCPUs (AMD EPYC).", "r²SCAN relaxation of the glass in our DFT code, 6 runs (95 atoms): 211 to 457 s each on 16 vCPUs (Intel Xeon).", "levels of the glass in our DFT code, once with HSE06 and twice with dielectric-dependent PBE0, 6 runs (95 atoms): 240 to 368 s each on 16 vCPUs (AMD EPYC, Intel Xeon).", "melt and quench of the insulator on the channel with PET-MAD, 10 runs (278 atoms): 973 to 2,701 s each on 16 vCPUs (AMD EPYC).", "r²SCAN relaxation of the stack in our DFT code, 10 runs (368 atoms): 512 to 1,136 s each on 16 vCPUs (Intel Xeon)."]}